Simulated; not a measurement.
{"formula": "Gd2Co2Al", "space_group": "Immm", "property": "orbital make-up of the electronic states", "method": {"name": "r²SCAN, with Löwdin's projections of the states", "program": "our DFT code", "known_error": "In our tests on 61 crystals, our DFT code and VASP agreed within 0.05 eV on a centre and 1 point on a share nine times in ten, but another choice of orbitals often changes a share by 10 to 60% of itself, and typically moves a centre by 0.1 eV, or by 0.3 for an early metal's d and 0.7 for a metal's p."}, "notes": ["Our DFT code projects the states on free atoms' orbitals, made orthogonal by Löwdin's method, and our own script averages over energy, so counts and shares are approximate.", "A shell's centre is the mean energy of the middle 80% of its filled states, over all its element's atoms, and its marks are the means around their 10% and 90% points. Its count includes its share of the bonds, so a formally empty shell has one too.", "r²SCAN puts Gd's filled 4f states about 3 eV too high, and its empty ones too low.", "Energies are from the Fermi level, and states are counted down to −12 eV, or −17 for Gd 5d and Al 3p. A shell may have gaps between its marks, so its centre is a mean and needn't be a level. Weight in a distant band can pull a mark far out, and the centre too.", "Densities of states are of both spins, and are converged to about 5%, except beside narrow peaks and in dips. Those at the Fermi level are averaged over about 0.1 eV, so beside a steep edge they take in its tail.", "The rest of the states lies in shells that aren't named, such as most elements' outer s, or in no orbital, as between the atoms. Most metals' empty p shells aren't projected on, so their neighbours' counts and shares take in part of that weight.", "The d shell of Gd is wide enough to take in part of the neighbours' states, so its weight in the filled states and at the Fermi level can be too high.", "These states are calculated without spin–orbit coupling, which would split Gd 4f.", "The remaining notes are on the crystal's structure and ground state.", "r²SCAN puts the magnetic metals Cr, Fe and Co too low in energy beside many of their compounds, so one that has been made can seem unstable, most of all where that element is among its competing phases.", "r²SCAN can give a metal moments that are too large, or that the real one lacks, and can choose the wrong order."], "values": {"filled_shells": {"Gd 5d": {"electrons_per_atom": 2.3, "centre_eV": -1.98, "lower_mark_eV": -4.6, "upper_mark_eV": -0.4}, "Gd 4f": {"electrons_per_atom": 7.0, "centre_eV": -4.95, "lower_mark_eV": -5.0, "upper_mark_eV": -4.9}, "Co 3d": {"electrons_per_atom": 7.9, "centre_eV": -1.92, "lower_mark_eV": -3.2, "upper_mark_eV": -0.6}, "Al 3p": {"electrons_per_atom": 2.4, "centre_eV": -2.23, "lower_mark_eV": -4.4, "upper_mark_eV": -0.4}}, "states_at_the_fermi_level_per_eV_per_atom": 0.76, "mean_states_per_eV_per_atom_in_ranges_from_the_fermi_level": {"−1.5 to 0 eV": 1.12, "−0.3 to 0 eV": 0.78, "0 to 0.3 eV": 0.76, "0 to 1.5 eV": 0.84}, "shares_at_the_fermi_level_percent": {"Co 3d": 39, "Gd 5d": 31, "Al 3p": 16, "Gd 4f": 2, "the rest": 12}, "states_at_the_fermi_level_per_eV_per_atom_of_its_element": {"Gd 5d": 0.59, "Gd 4f": 0.03, "Co 3d": 0.74, "Al 3p": 0.59}}, "structure": {"cell": {"a": 4.157, "b": 5.326, "c": 8.674}, "sites": [["Gd", "4i", 0, 0, 0.2958], ["Co", "4g", 0, 0.2845, 0], ["Al", "2b", 0, 0.5, 0.5]], "relaxed_in": "r²SCAN", "starting_structure": "a measured one from the Crystallography Open Database"}, "ground_state": {"method": "r²SCAN", "program": "our DFT code", "energy_above_hull_meV_per_atom": 32, "magnetic_order": "ferrimagnetic"}, "notes_on_the_results": {"notes": ["Within 1.5 eV of the Fermi level the density of states, per eV and atom and averaged over about 0.1 eV, is highest (1.41) at −1.35 eV. Within 1.5 eV of the Fermi level it is lowest (0.59) at +0.45 eV."]}, "run_times": {"this_property": ["Our DFT code, r²SCAN single point with density of states (5 atoms, 10×10×10 k-mesh, 18×18×18 k-mesh for the density of states, spin-polarised): 58 s on 16 vCPUs (AMD EPYC)."]}}